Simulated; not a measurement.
{"formula": "Y5AgAl2", "space_group": "I4/mcm", "property": "electric field gradients and quadrupole couplings", "method": {"name": "r²SCAN", "program": "dft", "known_error": "In our tests on 74 crystals, 83 quadrupole couplings of various elements lay typically 10% from the measured ones, and within 25% four times in five, though small ones can be far off."}, "notes": ["The gradients are for atoms at rest. Vzz is the tensor's principal value of largest size. A coupling is the size of eQVzz/h, for the isotope's tabulated quadrupole moment Q (Stone, IAEA, INDC(NDS)-0833, 2021). A site's number counts its element's sites in the structure's order."], "caution": "Some of these results are doubtful; see the notes after them.", "structure": {"cell": {"a": 7.676, "c": 14.759}, "sites": [["Y", "4c", 0, 0, 0], ["Y", "16l", 0.1692, 0.6692, 0.1473], ["Ag", "4a", 0, 0, 0.25], ["Al", "8h", 0.3791, 0.8791, 0]], "relaxed_in": "r²SCAN", "starting_structure": "a calculated one from the Alexandria database"}, "values": {"sites": {"Y1": {"Vzz_1e21_V_per_m2": 10.5, "asymmetry": 0.0}, "Y2": {"Vzz_1e21_V_per_m2": 1.26, "asymmetry": 0.12}, "Ag": {"Vzz_1e21_V_per_m2": -2.5, "asymmetry": 0.0}, "Al": {"Vzz_1e21_V_per_m2": 0.71, "asymmetry": 0.85, "Vzz_axis": "at right angles to c (towards a neighbouring Al)", "isotope": "27Al", "quadrupole_coupling_size_MHz": 2.5, "highest_NQR_line_MHz": 0.678}}}, "ground_state": {"method": "r²SCAN", "program": "dft", "energy_above_hull_meV_per_atom": 34, "magnetic_order": "none"}, "notes_on_the_results": {"notes": ["By Löwdin's projections, Al's p orbital along the axis of Vzz holds 0.80 electrons, and the two across it 0.95 each on average. These counts move charge from anions to cations, so they compare only between sites with like neighbours, and to about 0.03 electron. In our tests an imbalance of under 0.2 electron followed the gradient poorly.", "At Y1, Y2 and Ag, a coarser mesh of k-points may change the gradient by up to a quarter, or by 0.04 × 10²¹ V/m² where it is small.", "Where the asymmetry is near 1, Vzz's sign and axis say little."]}, "run_times": {"this_property": ["r²SCAN single point with electric field gradients (16 atoms, 432 k-points): 18 s on 16 vCPUs (Intel Xeon).", "r²SCAN single point with electric field gradients (16 atoms, 200 k-points): 44 s on 4 vCPUs (Intel Xeon).", "r²SCAN single point (16 atoms, 200 k-points): 46 s on 4 vCPUs (Intel Xeon).", "Together these used 11 vCPU-minutes."]}}